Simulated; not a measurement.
{"formula": "C16H17NO2S", "space_group": "P2_1", "property": "effective masses", "method": {"name": "r²SCAN+rVV10 without spin–orbit coupling or phonons, as the bare bands' conductivity masses, averaged over each edge's carriers at 300 K", "program": "The DFT code and BoltzTraP2 26.3.1"}, "notes": ["A carrier's mass is the harmonic mean over directions.", "The distance to the next band is the least at one k-point, among the states within 0.1 eV of the edge.", "A density-of-states mass gives the effective density of states at 300 K, and can lie under the conductivity mass where a band isn't parabolic.", "Values are capped at 50 mₑ. A heavier mass is only rough, and the interpolation's noise can make it far too light.", "Coordinates of k are in the reciprocal axes of the conventional cell.", "The remaining notes are on the crystal's structure and ground state.", "In a crystal of molecules, the gap in r²SCAN+rVV10 was typically 35 to 45% narrower than by G₀W₀ in our tests."], "values": {"electron_mass_mₑ": 5.8, "electron_masses_by_direction_mₑ": {"along b": 2.4, "at 4° from a": 12, "at 4° from the normal to the ab plane": "over 50"}, "electron_density_of_states_mass_mₑ": 6.8, "effective_density_of_conduction_states_at_300_K_per_cm3": 4.5e+20, "conduction_bottom_at": "zone-boundary point k = (0.5, 0, 0)", "distance_to_the_next_conduction_band_eV": 0.0, "hole_mass_mₑ": 25, "hole_masses_by_direction_mₑ": {"at 3° from the normal to the bc plane": 17, "at 3° from c": 25, "along b": 48}, "hole_density_of_states_mass_mₑ": 11, "effective_density_of_valence_states_at_300_K_per_cm3": 9.3e+20, "valence_top_at": "Γ", "distance_to_the_next_valence_band_eV": 0.0}, "structure": {"cell": {"a": 7.115, "b": 12.45, "c": 7.988, "beta": 102.8}, "sites": [["C", "2a", 0.0004, 0, 0.363], ["C", "2a", 0.0204, 0.2083, 0.9916], ["C", "2a", 0.0356, 0.5552, 0.4957], ["C", "2a", 0.0519, 0.0204, 0.6677], ["C", "2a", 0.1012, 0.2259, 0.1755], ["C", "2a", 0.1204, 0.9105, 0.3839], ["C", "2a", 0.1779, 0.9329, 0.6927], ["C", "2a", 0.2076, 0.8774, 0.5487], ["C", "2a", 0.2829, 0.9026, 0.8702], ["C", "2a", 0.3071, 0.2593, 0.2436], ["C", "2a", 0.3379, 0.3033, 0.555], ["C", "2a", 0.3726, 0.2318, 0.4308], ["C", "2a", 0.3946, 0.2789, 0.7287], ["C", "2a", 0.4652, 0.1348, 0.4831], ["C", "2a", 0.4769, 0.6104, 0.3431], ["C", "2a", 0.4872, 0.1819, 0.78], ["H", "2a", -0.0006, 0.2513, 0.2508], ["H", "2a", 0.0227, 0.0612, 0.7788], ["H", "2a", 0.1121, 0.2179, 0.9009], ["H", "2a", 0.1324, 0.7228, 0.0567], ["H", "2a", 0.1328, 0.6232, 0.5142], ["H", "2a", 0.1459, 0.8678, 0.2728], ["H", "2a", 0.1961, 0.9202, 0.9636], ["H", "2a", 0.267, 0.3792, 0.5146], ["H", "2a", 0.3018, 0.808, 0.5655], ["H", "2a", 0.3156, 0.346, 0.2242], ["H", "2a", 0.3231, 0.8179, 0.8779], ["H", "2a", 0.3668, 0.3355, 0.8237], ["H", "2a", 0.3977, 0.2197, 0.1681], ["H", "2a", 0.4156, 0.9498, 0.9073], ["H", "2a", 0.4035, 0.5351, 0.3032], ["H", "2a", 0.4683, 0.6618, 0.085], ["H", "2a", 0.4933, 0.0791, 0.3869], ["O", "2a", 0.1446, 0.4574, 0.9628], ["O", "2a", 0.267, 0.6151, 0.8302], ["N", "2a", 0.0744, 0.1148, 0.1081], ["S", "2a", 0.1075, 0.5458, 0.8434]], "relaxed_in": "r²SCAN+rVV10", "starting_structure": "a measured one from the Crystallography Open Database"}, "ground_state": {"method": "r²SCAN+rVV10", "program": "dft", "energy_above_hull_meV_per_atom": 207, "magnetic_order": "none"}, "notes_on_the_results": {"notes": ["Electrons, whose edge lies at the zone-boundary point k = (0.5, 0, 0): 2.41 mₑ along b, 12.4 at 4° from a and 59 at 4° from the normal to the ab plane, with a harmonic mean of 5.85. Their density-of-states mass, with all bands and valleys, is 6.82 mₑ. At the edge's own wavevector, the next band lies 0.25 eV higher. Among the states within 0.1 eV of the edge, that vertical distance falls to zero."], "on_the_method": {"known_error": "We have no test on crystals of molecules or on bands as narrow as its electrons' and holes', whose masses depend strongly on the functional, and whose real carriers often hop as small polarons."}}, "run_times": {"this_property": ["r²SCAN+rVV10 single point with band energies, 7 runs (74 atoms, 20 k-points): from 10 s (bands at 1 k-point) to 3.4 min (bands at 320 k-points) on 16 vCPUs, summing to 9.9 min.", "BoltzTraP2, band interpolation and Boltzmann transport (74 atoms, 8 bands, 404 irreducible k-points): 9 s on 4 vCPUs (AMD EPYC).", "Together these used 2.6 vCPU-hours."]}}